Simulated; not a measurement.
{"formula": "Cs2AgCl2F2", "space_group": "Cmce", "property": "effective masses", "method": {"name": "r²SCAN+rVV10 without spin–orbit coupling or phonons, as the bare bands' conductivity masses, averaged over each edge's carriers at 300 K", "program": "The DFT code and BoltzTraP2 26.3.1"}, "notes": ["A carrier's mass is the harmonic mean over directions.", "The distance to the next band is the least at one k-point, among the states within 0.1 eV of the edge.", "A density-of-states mass is that of one band with both spins which would hold as many carriers.", "The moments are held in their order, which a real crystal may have lost at 300 K. Another order, even of nearly the same energy, can halve or double a heavy mass.", "Values are capped at 50 mₑ. A heavier mass is only rough, and the interpolation's noise can make it far too light.", "Coordinates of k are in the reciprocal axes of the conventional cell.", "The remaining notes are on the crystal's structure and ground state.", "Without a U, the gap in r²SCAN+rVV10 of a compound with moments on an open d shell can be several times too narrow.", "r²SCAN+rVV10 can choose the wrong magnetic order, or give one to a crystal that really has none."], "caution": "Some of these results are doubtful; see the notes after them.", "structure": {"cell": {"a": 15.732, "b": 6.819, "c": 6.818}, "sites": [["Cs", "8d", 0.3772, 0, 0], ["Ag", "4a", 0, 0, 0], ["Cl", "8d", 0.1564, 0, 0], ["F", "8f", 0, 0.2192, 0.2192]], "relaxed_in": "r²SCAN+rVV10", "starting_structure": "a calculated one, made by putting other elements into a structure from the Materials Project or the Crystallography Open Database and relaxing it with the learned potential PET-OMat"}, "values": {"electron_mass_mₑ": 4.0, "electron_masses_by_direction_mₑ": {"along c": 3.0, "along b": 3.2, "along a": 8.3}, "electron_density_of_states_mass_mₑ": 6.9, "effective_density_of_conduction_states_at_300_K_per_cm3": 4.5e+20, "conduction_bottom_at": "near k = (0, 0.45, 0)", "distance_to_the_next_conduction_band_of_its_spin_eV": 0.0, "distance_to_the_conduction_bottom_of_the_other_spin_eV": 3.73, "hole_mass_mₑ": 5.5, "hole_masses_by_direction_mₑ": {"along c": 3.6, "along b": 4.0, "along a": "over 50"}, "hole_density_of_states_mass_mₑ": 7.9, "effective_density_of_valence_states_at_300_K_per_cm3": 5.6e+20, "valence_top_at": "near k = (0.5, 0, 0)", "distance_to_the_next_valence_band_of_its_spin_eV": 0.0, "distance_to_the_valence_top_of_the_other_spin_eV": 0.91}, "ground_state": {"method": "r²SCAN+rVV10", "program": "dft", "energy_above_hull_meV_per_atom": 8, "magnetic_order": "ferromagnetic", "kind_of_order_is_decided_in_this_method": false}, "notes_on_the_results": {"notes": ["Holes, whose edge lies at a point near k = (0.5, 0, 0): 3.64 mₑ along c, 3.98 along b and 65 along a, with a harmonic mean of 5.54. Their density-of-states mass, that of one band with both spins which would hold as many carriers as all their valleys do, is 7.90 mₑ. At the edge's own wavevector, the next band of its spin lies 0.07 eV lower. Among the states within 0.1 eV of the edge, that vertical distance falls to zero. The other spin's edge lies about 0.91 eV lower.", "HSE06 puts the conduction bottom at zone-boundary point k = (0, 0, 0.5), so the electrons' masses may differ from these.", "The gap of these bands, 0.81 eV, is well under HSE06's, 2.05, so their edges may be other states than the real ones, or have other shapes.", "The remaining notes are on the crystal's structure and ground state.", "The magnetic order is undecided, since the lowest states are too close to rank with confidence."], "on_the_method": {"known_error": "We have no test on magnets or on bands as narrow as its electrons' and holes', whose masses depend strongly on the functional, and whose real carriers often hop as small polarons."}}, "run_times": {"this_property": ["r²SCAN+rVV10 single point with band energies, 7 runs (14 atoms, 120 k-points, spin-polarised): from 11 s (bands at 1 k-point) to 75 s (bands at 320 k-points) on 16 vCPUs (Intel Xeon), summing to 3.8 min.", "BoltzTraP2, band interpolation and Boltzmann transport (14 atoms, 4 bands, 482 irreducible k-points): 8 s on 4 vCPUs (AMD EPYC).", "Together these used 61 vCPU-minutes."]}}